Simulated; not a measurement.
{"step": "cyclo[CH(SiI)CHCHCHCH]* → (Cp)* + SiI*", "abbreviations": {"Cp": "cyclopentadienyl, C5H5"}, "face": "ScSi(010)", "about": "Part of a network of reactions for the thermal atomic layer deposition of ScSi on itself. The slab was cut from the crystal at rev-vdW-DF2's lattice (a = 3.975, b = 9.870, c = 3.658 Å), and is 7.6 Å thick, with its lowest 50% of atoms held and Sc and Si outermost. In rev-vdW-DF2 it had the lowest surface energy of 26 endings of 9 low-index faces that aren't polar, each in its smallest cell, at chemical potentials midway between those of the film's equilibria with its two neighbouring solids. In rev-vdW-DF2's tests of this slab with Cl, CO and an adatom, a finer k-mesh than the energies' moved an energy of adsorption by up to 0.01 eV (0.6%), a wider cell (where the site was the same) by 0.007 eV (0.3%), and more held layers by 0.02 eV (1.1%), where the percentages are of those energies' mean size. Its low work function can bring the program's warning of density in the vacuum, but 7.5 Å more vacuum moved the energies of HN(CH₃)₂, CH₃ and Br by at most 0.001 eV (0.1% of their binding).", "method": "Plane-wave PAW DFT in our DFT code. rev-vdW-DF2 made the structures and vibrations, from starts that learned potentials proposed, and r²SCAN+rVV10, optB88-vdW and RPBE are single points on those structures. optB88-vdW is close kin to rev-vdW-DF2, so their agreement shows little, and RPBE has no dispersion, so it binds large fragments too weakly. A star marks what is adsorbed. Each fragment is alone in its cell on a clean face, where a film that grows is crowded and rough. Energies are electronic, with no zero-point energy unless they say so. The slab is Sc32Si32, with its lowest 32 atoms held, in a cell of 1.16 nm² by 25 Å, with a dipole correction. Its k-mesh is 2×2 shifted for structures and 3×3 for energies, which are extrapolated from a Gaussian smearing of 0.2 eV. Each energy had a search for lower electronic states. rev-vdW-DF2's also tested for a magnet, and the other methods have spin only where it found one. Wavenumbers are with the slab held still, so by the reduced mass the stretch of a bond to one of its atoms is too low, by up to about half where that atom is much the lighter. Reactants and products are each at their lowest found, and apart, from runs that aren't among those timed here. Atoms count as bonded within 1.22 times the sum of their covalent radii plus 0.1 Å, and hollows of different stacking aren't told apart.", "search": "The learned potential PET-MAD began 18 scans and 40 guesses with the bonds half made, and refined the lowest. Another learned potential climbed from 32 copies of the lowest tops. A second search began from a low pose of cyclo[CH(SiI)CHCHCHCH]* that DFT had relaxed. DFT tried 3 of the lowest paths, and a lower one may exist. Moves between sites and conformers are taken to be faster than the step. One calculator jumped between all these structures, which is the likely cause of any warning on its trajectory's energy.", "known_errors": ["Against 15 barriers of small molecules on Ru, Rh, Ir and NiAl, derived from measurements (three are those of functionals that match molecular beams, one of them RPBE), the mean absolute error was 0.41 eV (46% of the mean size) in rev-vdW-DF2, 0.50 (55%) in r²SCAN+rVV10, 0.35 (39%) in optB88-vdW and 0.16 (18%) in RPBE. On average rev-vdW-DF2 put the 7 from the gas 0.56 eV (77%) too low, the 5 splittings on the surface 0.29 eV (31%) too low and the 3 recombinations 0.28 eV (22%) too high. In rev-vdW-DF2, 29 differences between them of over 0.2 eV (0.87 on average) were 58% off, and 86% had the right sign. So rev-vdW-DF2 missed our pass mark (0.2 eV and 25%, with differences under 50% off and 85% right in sign). RPBE met it. Trends between faces are barely tested. No measured case had a halogen, a precursor or a large ligand, or was on Mo or a silicide.", "A random 162 steps were searched again on PET-MAD alone, about three times as hard and from another seed. In rev-vdW-DF2 its top was over 0.1 eV lower (about 14% of a typical barrier) in 24, and that much higher in 11. Only 10 of the lower ones were converged saddles that lead to the products, and those were at most 0.5 eV lower.", "As a test of the program alone, VASP made r²SCAN+rVV10 single points on the same structures for 1099 steps of smaller fragments without spin. Its barriers differed from our DFT code's by a mean 0.004 eV (0.6% of their mean size), and by at most 0.03."], "outcome": "On the lowest proposed path DFT couldn't converge this step's saddle, so the barrier is only an estimate, which may be too high or too low. The top is no stationary point: DFT relaxed it with its reacting coordinates held where PET-MAD's path was highest, and with springs on any other bond within the adsorbate that was about to part. Its distances from the slab were held too, as a first relaxation slid away from that point or was otherwise unsound. ", "reaction_energy_eV": {"rev-vdW-DF2": -2.09, "r²SCAN+rVV10": -2.18, "optB88-vdW": -2.11, "RPBE": -1.69, "range": "0.49 eV, 24% of their mean size (0.09 eV without RPBE)", "signs": "agree"}, "in_rev-vdW-DF2": {"apart": {"cyclo[CH(SiI)CHCHCHCH]*": "I to 2 Sc; Si to 2 Sc and 1 Si", "(Cp)*": "C to 1 Sc (×5)", "SiI*": "Si to 2 Sc and 1 Si; I to 2 Sc"}, "at_the_top": {"bonds_to_the_slab_Å": {"I1–Sc(s)": [3.04, 3.21], "Si2–Sc(s)": [3.07], "C3–Sc(s)": [2.59], "C5–Sc(s)": [2.41, 2.56], "H6–Sc(s)": [2.21], "C7–Sc(s)": [2.54], "C9–Sc(s)": [2.66], "C11–Sc(s)": [2.67]}, "own_bonds_Å": {"I1–Si2": 2.69, "Si2–C3": 2.01, "C3–H4": 1.17, "C3–C5": 1.5, "C5–C7": 1.44, "C7–C9": 1.42, "C3–C11": 1.46, "C9–C11": 1.4}, "bader_charge_e": -1.46, "bader_charges_e": {"I1": -0.58, "Si2": 0.34, "C3": -0.59, "C5": -0.32, "C7": -0.15, "C9": -0.1, "C11": -0.12}, "work_function_eV": {"clean": 2.93, "with_it": 3.67}, "d_band_centre_of_the_bonded_atoms_when_clean_eV": 1.38, "largest_move_of_a_slab_atom_Å": 0.48, "wavenumbers_cm-1": "35i 15 50 77 88 104 150 178 205 223 257 345 472 559 703 705 748 794 814 838 869 944 1016 1042 1051 1077 1148 1209 1304 1383 1410 2044 2801 3104 3121 3129"}}, "run_times": ["a search for a fragment's poses with the learned potential PET-MAD (76 atoms): 1,019 s on 16 vCPUs (Intel Xeon).", "a search for a step's saddles with the learned potential PET-MAD, 2 runs (76 atoms): 894 to 2,128 s each on 16 vCPUs (Intel Xeon).", "rev-vdW-DF2 search for a saddle and its ends in our DFT code, with the learned potential PET-MAD choosing the steps, 2 runs (76 atoms): 1,091 to 2,337 s each on 16 vCPUs (AMD EPYC, Intel Xeon).", "rev-vdW-DF2 relaxation of a slab in our DFT code (64 atoms): 66 s on 16 vCPUs (Intel Xeon).", "rev-vdW-DF2 single point on a slab in our DFT code, with a search for lower electronic states, 3 runs (64 to 76 atoms): 26 to 486 s each on 16 vCPUs (AMD EPYC, Intel Xeon).", "r²SCAN+rVV10 single point on a slab in our DFT code, with a search for lower electronic states, 2 runs (64 to 76 atoms): 99 to 153 s each on 16 vCPUs (AMD EPYC).", "optB88-vdW single point on a slab in our DFT code, with a search for lower electronic states, 2 runs (64 to 76 atoms): 34 to 56 s each on 16 vCPUs (AMD EPYC, Intel Xeon).", "RPBE single point on a slab in our DFT code, with a search for lower electronic states, 2 runs (64 to 76 atoms): 48 to 59 s each on 16 vCPUs (AMD EPYC, Intel Xeon).", "searches for saddles and their ends with a learned potential, and not DFT (76 atoms): 31 s on one shared H100.", "rev-vdW-DF2 relaxation of a held top in our DFT code, with the learned potential PET-MAD choosing the steps, 2 runs (76 atoms): 54 to 78 s each on 16 vCPUs (AMD EPYC, Intel Xeon).", "rev-vdW-DF2 force constants of an adsorbate by finite differences in our DFT code, 2 runs (76 atoms): 610 to 824 s each on 16 vCPUs (AMD EPYC, Intel Xeon)."]}